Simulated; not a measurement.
{"material": "amorphous SiO₂/largely crystalline HfO₂ with an oxide layer of 75% Mo and 25% In", "family": "dipole layers between amorphous silica and largely crystalline hafnia", "design": {"dopant": "Mo", "codopant": "In", "share": 25}, "added_cations_1e14_per_cm2": {"In": 1.81, "Mo": 5.44}, "method": "Learned potentials made this structure. NEP89 quenched the two films, and PET-MAD relaxed them, and then, with every mass set to 25 u, melted the middle of the stack at 5000 K, held it at 3200 K for 4.5 ps, cooled it to 1400 K in 9 ps and then to 100 K, and relaxed it. r²SCAN at 500 eV (PAW, Γ point, dipole correction) then relaxed it for up to 12 steps, towards 0.12 eV/Å. Atoms tagged 0 stayed where the potentials put them, and those tagged 2 moved as one body. The undoped stacks' and crystalline oxides' values were calculated beforehand in the DFT code, with the same PAW files. A threshold shift is the vacuum step of a blank, which is the same stack with a layer of HfO₂, less this stack's.", "check_against_measurements": "This method missed its check: for six elements, differences between mean shifts were 0.32 V off, where 0.25 was allowed and predicting no change gives 0.44. That supports a large change's direction, and not its size. The other quantities are unchecked. No measured shift was compared for In. No measured shift was compared for Mo.", "limits": "There is no silicon channel, gate metal or fixed charge, and the layer was put at the interface by hand. The potentials have no explicit long-range electrostatics. PET-MAD's energies favour large dipoles more than r²SCAN's do, so it probably exaggerates differences between layers. The slab's free faces can set its gap. The melt's height is fixed by an assumed volume for each oxide, which the added thickness mostly repeats.", "note": "This is one small glass. Its step scatters from glass to glass by 0.6 to 1.2 V, depending on the layer, so only the mean of many is a prediction. A state's shares are as the DFT code divides it among the atoms, and another division would give other shares.", "zero_of_the_shifts": "The blank only adds HfO₂ to HfO₂, which should shift nothing, yet its vacuum step lies 0.26 ± 0.05 V from that of the stack with no layer, for an unknown cause. So the zero of these shifts is unsure by about that much, and those from the blank were mostly more negative than the measured ones.", "threshold_shift_of_all_cells_V": {"mean": -0.289, "standard_error": 0.073, "cells": 125, "mean_from_the_stack_with_no_layer": -0.028}, "r2SCAN": {"vacuum_step_hafnia_less_silica_eV": -0.174, "slab_gap_eV": 1.433, "highest_filled_state_shares": {"Si": 0.0, "O": 0.96, "Hf": 0.04, "Mo": 0.0, "In": 0.0}, "lowest_empty_state_shares": {"Si": 0.02, "O": 0.4, "Hf": 0.0, "Mo": 0.58, "In": 0.01}, "threshold_shift_V": -1.739, "largest_force_left_eV_per_angstrom": 0.114, "dopants": {"In": {"effective_coordination_number": 4.5, "oxygen_bond_angstrom": 2.097, "share_of_its_oxygens_on_Si": 0.56, "share_of_its_oxygens_on_Hf": 0.22}, "Mo": {"effective_coordination_number": 4.09, "oxygen_bond_angstrom": 1.805, "share_of_its_oxygens_on_Si": 0.31, "share_of_its_oxygens_on_Hf": 0.38}}, "Si_O_Si_bridges": 41, "oxygens_on_one_Si": 14, "O_O_bonds": 0}, "structure_from_the_learned_potentials": {"cell_angstrom": [10.5, 10.5, 30.0], "elements": "Si Si O O O O Si Si O Si Si Si O O Si O O O O O Si Si Si O Si Si O O Si Si O Si O O O O O Si Si O O O O O O O O O O O Si O Si O O O Si O O O Si O O O O O O O O Si Si O O O O O O O O Hf Hf O Hf Hf O O Hf O O Hf Hf O O O Hf O O O O O O O Hf O O Hf Hf Hf Hf O O Hf Hf O O O Hf Hf O O O O O O Hf O O Hf Hf O O O O Hf O O Hf O O O Hf O Hf O Mo O O O O Mo O In O O Mo O O O O O O O O Mo O O In Mo O O Mo O O", "tags": "01010001011101111101010101100000111011110001101110110101101000011001101012222211222222211221121212121111111222211221222111212212121221111122111111111111111111111111111111111", "positions_angstrom": [[0.085, 1.847, 6.12], [1.047, 8.11, 9.121], [5.733, 1.923, 8.783], [1.781, 3.194, 11.498], [9.48, 2.924, 5.489], [9.494, 8.159, 6.06], [8.336, 3.964, 6.116], [1.252, 8.653, 12.138], [6.788, 7.422, 5.83], [3.193, 3.91, 11.142], [6.887, 0.947, 9.394], [5.779, 1.549, 14.719], [6.843, 3.628, 5.541], [2.445, 7.734, 12.766], [5.351, 9.156, 10.335], [2.882, 5.504, 11.47], [4.343, 9.974, 11.322], [8.452, 9.57, 12.804], [8.656, 5.58, 6.012], [0.96, 2.547, 14.093], [0.212, 9.227, 6.411], [8.221, 5.879, 12.193], [4.4, 2.756, 8.388], [9.907, 2.066, 12.052], [8.275, 7.118, 6.492], [8.809, 7.436, 9.56], [1.417, 8.76, 10.548], [4.267, 8.167, 5.049], [3.259, 9.254, 5.799], [3.869, 7.798, 8.167], [1.657, 8.867, 5.688], [5.261, 3.991, 5.802], [6.701, 5.352, 12.662], [8.17, 6.448, 10.694], [10.417, 7.843, 12.568], [4.216, 2.88, 5.177], [6.482, 8.615, 11.374], [9.215, 3.345, 11.333], [2.7, 6.151, 12.948], [3.647, 3.476, 9.636], [1.594, 2.156, 5.571], [10.28, 0.24, 5.924], [2.362, 7.375, 8.595], [4.656, 7.94, 9.568], [1.027, 10.158, 12.702], [8.092, 7.309, 8.112], [8.33, 1.414, 8.853], [6.119, 10.0, 9.146], [4.113, 5.984, 13.847], [3.715, 9.208, 7.37], [4.178, 0.173, 12.791], [8.735, 8.955, 10.181], [5.203, 6.975, 5.728], [4.297, 1.608, 15.339], [8.313, 3.641, 7.696], [7.273, 0.616, 10.994], [7.784, 9.602, 11.345], [0.012, 2.103, 7.722], [10.36, 7.03, 9.367], [4.516, 6.73, 7.168], [3.172, 1.799, 5.848], [5.078, 5.465, 5.102], [3.427, 1.845, 7.459], [9.333, 4.695, 12.277], [9.886, 3.523, 9.868], [3.462, 0.288, 5.292], [4.916, 3.97, 7.414], [1.514, 5.41, 13.817], [7.644, 3.218, 11.01], [9.313, 2.744, 8.59], [9.211, 8.337, 13.527], [0.502, 9.185, 8.03], [6.503, 3.005, 14.436], [4.398, 4.299, 23.138], [1.921, 2.544, 24.896], [4.73, 6.049, 24.95], [9.98, 2.541, 24.951], [1.921, 6.046, 24.897], [5.694, 2.714, 20.772], [4.398, 6.104, 19.702], [3.287, 9.546, 23.423], [7.17, 9.547, 24.895], [5.875, 7.795, 24.525], [0.624, 4.291, 24.526], [4.398, 0.797, 23.139], [1.87, 7.796, 22.938], [0.623, 7.792, 24.524], [9.589, 8.754, 15.016], [2.929, 2.006, 20.3], [0.626, 0.792, 24.526], [8.538, 9.544, 23.423], [5.866, 6.072, 21.148], [3.198, 6.18, 21.305], [9.65, 0.793, 23.138], [4.278, 9.401, 19.454], [7.12, 7.792, 22.938], [6.02, 7.894, 14.443], [1.921, 9.544, 24.896], [4.947, 9.831, 17.209], [7.172, 6.047, 24.898], [2.99, 1.236, 12.566], [10.493, 8.076, 20.363], [7.003, 4.366, 20.808], [8.56, 4.397, 19.44], [5.748, 4.609, 19.112], [1.917, 7.723, 20.822], [9.537, 6.287, 19.599], [3.286, 6.048, 23.423], [5.873, 0.795, 24.526], [4.729, 9.545, 24.95], [7.168, 2.544, 24.895], [3.533, 10.403, 15.993], [6.838, 0.579, 17.502], [9.981, 6.042, 24.948], [1.87, 4.295, 22.94], [8.47, 2.314, 17.446], [8.537, 2.542, 23.424], [8.537, 6.043, 23.423], [4.727, 2.548, 24.951], [3.07, 9.355, 21.162], [0.098, 0.764, 19.538], [10.181, 5.518, 17.74], [9.648, 4.291, 23.139], [5.347, 0.798, 19.178], [3.287, 2.547, 23.423], [7.12, 0.794, 22.939], [5.72, 9.575, 20.999], [5.872, 4.296, 24.527], [4.687, 2.874, 18.874], [7.117, 4.296, 22.94], [8.529, 9.89, 17.42], [1.87, 0.797, 22.938], [9.648, 7.794, 23.136], [6.906, 7.86, 20.839], [8.282, 9.535, 21.23], [8.209, 7.752, 19.206], [6.665, 0.889, 20.917], [0.228, 8.803, 17.945], [4.399, 7.797, 23.136], [9.98, 9.542, 24.95], [9.316, 9.548, 19.383], [3.222, 4.516, 18.768], [9.278, 2.465, 19.255], [5.535, 7.776, 19.277], [0.005, 9.674, 16.427], [4.335, 3.553, 12.182], [0.712, 3.07, 18.802], [0.162, 0.862, 16.623], [9.38, 4.204, 15.144], [1.222, 1.42, 11.895], [3.958, 9.781, 14.116], [6.216, 3.068, 12.343], [1.441, 3.972, 16.35], [2.99, 2.045, 17.676], [1.46, 5.166, 18.055], [6.503, 5.495, 15.66], [7.932, 0.764, 19.364], [1.712, 9.445, 15.818], [8.398, 6.106, 21.291], [1.263, 0.9, 10.321], [3.096, 7.679, 19.18], [5.95, 2.56, 17.345], [5.57, 1.057, 13.118], [0.62, 4.056, 14.804], [2.478, 10.306, 18.597], [1.066, 5.847, 19.778], [7.518, 3.632, 16.231], [1.893, 1.489, 19.009], [8.279, 2.523, 21.191], [2.139, 6.382, 17.121], [5.902, 6.254, 14.191], [6.829, 0.648, 15.502], [8.325, 6.941, 13.445]]}, "structure_after_r2SCAN": {"cell_angstrom": [10.5, 10.5, 30.0], "elements": "Si Si O O O O Si Si O Si Si Si O O Si O O O O O Si Si Si O Si Si O O Si Si O Si O O O O O Si Si O O O O O O O O O O O Si O Si O O O Si O O O Si O O O O O O O O Si Si O O O O O O O O Hf Hf O Hf Hf O O Hf O O Hf Hf O O O Hf O O O O O O O Hf O O Hf Hf Hf Hf O O Hf Hf O O O Hf Hf O O O O O O Hf O O Hf Hf O O O O Hf O O Hf O O O Hf O Hf O Mo O O O O Mo O In O O Mo O O O O O O O O Mo O O In Mo O O Mo O O", "tags": "01010001011101111101010101100000111011110001101110110101101000011001101012222211222222211221121212121111111222211221222111212212121221111122111111111111111111111111111111111", "positions_angstrom": [[0.085, 1.847, 6.12], [1.052, 8.113, 9.116], [5.733, 1.923, 8.783], [1.795, 3.221, 11.508], [9.48, 2.924, 5.489], [9.494, 8.159, 6.06], [8.336, 3.964, 6.116], [1.286, 8.651, 12.112], [6.788, 7.422, 5.83], [3.205, 3.922, 11.132], [6.892, 0.944, 9.388], [5.948, 1.523, 14.646], [6.843, 3.628, 5.541], [2.491, 7.75, 12.732], [5.359, 9.163, 10.329], [2.942, 5.529, 11.413], [4.368, 9.98, 11.324], [8.483, 9.53, 12.78], [8.656, 5.58, 6.012], [0.963, 2.513, 14.019], [0.212, 9.227, 6.411], [8.258, 5.855, 12.163], [4.4, 2.756, 8.388], [9.941, 2.024, 11.989], [8.275, 7.118, 6.492], [8.832, 7.428, 9.548], [1.438, 8.778, 10.523], [4.267, 8.167, 5.049], [3.259, 9.254, 5.799], [3.869, 7.798, 8.167], [1.657, 8.867, 5.688], [5.261, 3.991, 5.802], [6.729, 5.355, 12.596], [8.204, 6.43, 10.67], [10.451, 7.813, 12.494], [4.216, 2.88, 5.177], [6.501, 8.601, 11.343], [9.24, 3.314, 11.312], [2.784, 6.172, 12.898], [3.645, 3.462, 9.63], [1.594, 2.156, 5.571], [10.28, 0.24, 5.924], [2.362, 7.375, 8.595], [4.661, 7.946, 9.561], [1.049, 10.154, 12.676], [8.092, 7.309, 8.112], [8.333, 1.412, 8.834], [6.125, 10.002, 9.132], [4.205, 6.005, 13.764], [3.715, 9.208, 7.37], [4.23, 0.185, 12.808], [8.76, 8.944, 10.16], [5.203, 6.975, 5.728], [4.491, 1.622, 15.292], [8.313, 3.641, 7.696], [7.311, 0.595, 10.97], [7.806, 9.583, 11.327], [0.012, 2.103, 7.722], [10.38, 7.019, 9.348], [4.516, 6.73, 7.168], [3.172, 1.799, 5.848], [5.078, 5.465, 5.102], [3.427, 1.845, 7.459], [9.362, 4.665, 12.258], [9.912, 3.525, 9.849], [3.462, 0.288, 5.292], [4.916, 3.97, 7.414], [1.617, 5.399, 13.756], [7.673, 3.201, 10.975], [9.313, 2.744, 8.59], [9.27, 8.307, 13.485], [0.502, 9.185, 8.03], [6.672, 2.982, 14.356], [4.717, 4.307, 22.984], [2.24, 2.552, 24.742], [5.05, 6.057, 24.796], [10.299, 2.55, 24.796], [2.241, 6.054, 24.743], [5.976, 2.719, 20.644], [4.689, 6.096, 19.549], [3.607, 9.554, 23.269], [7.489, 9.555, 24.74], [6.194, 7.803, 24.37], [0.943, 4.299, 24.372], [4.717, 0.805, 22.985], [2.189, 7.804, 22.783], [0.942, 7.8, 24.37], [9.745, 8.713, 14.94], [3.198, 1.928, 20.132], [0.945, 0.8, 24.372], [8.858, 9.553, 23.269], [6.161, 6.065, 20.991], [3.506, 6.191, 21.144], [9.969, 0.801, 22.984], [4.576, 9.384, 19.304], [7.44, 7.8, 22.783], [6.071, 7.936, 14.377], [2.24, 9.552, 24.742], [5.163, 9.86, 17.102], [7.491, 6.055, 24.743], [3.031, 1.248, 12.56], [10.787, 8.086, 20.221], [7.308, 4.37, 20.662], [8.864, 4.396, 19.274], [6.049, 4.588, 18.96], [2.217, 7.727, 20.674], [9.843, 6.304, 19.447], [3.606, 6.056, 23.269], [6.192, 0.803, 24.371], [5.049, 9.553, 24.796], [7.487, 2.552, 24.741], [3.64, 10.518, 16.092], [7.099, 0.583, 17.368], [10.3, 6.051, 24.794], [2.189, 4.303, 22.786], [8.705, 2.315, 17.295], [8.856, 2.55, 23.27], [8.857, 6.051, 23.269], [5.047, 2.556, 24.797], [3.347, 9.375, 20.976], [0.39, 0.752, 19.407], [10.497, 5.554, 17.605], [9.967, 4.299, 22.985], [5.628, 0.802, 19.054], [3.607, 2.555, 23.269], [7.439, 0.802, 22.785], [6.016, 9.566, 20.847], [6.192, 4.304, 24.372], [4.95, 2.866, 18.782], [7.437, 4.304, 22.786], [8.784, 9.897, 17.288], [2.19, 0.805, 22.784], [9.968, 7.802, 22.982], [7.194, 7.85, 20.701], [8.573, 9.541, 21.078], [8.496, 7.752, 19.063], [6.952, 0.884, 20.788], [0.448, 8.735, 17.806], [4.718, 7.805, 22.982], [10.299, 9.55, 24.796], [9.579, 9.536, 19.252], [3.501, 4.459, 18.717], [9.543, 2.469, 19.094], [5.834, 7.769, 19.124], [0.232, 9.645, 16.309], [4.342, 3.555, 12.172], [1.008, 3.056, 18.649], [0.462, 0.832, 16.558], [9.519, 4.3, 15.132], [1.281, 1.418, 11.886], [4.015, 9.837, 14.142], [6.228, 3.09, 12.302], [1.63, 3.912, 16.22], [3.236, 2.001, 17.491], [1.734, 5.078, 17.968], [6.564, 5.522, 15.598], [8.218, 0.77, 19.225], [1.903, 9.365, 15.701], [8.701, 6.101, 21.125], [1.389, 0.903, 10.31], [3.38, 7.676, 19.017], [6.18, 2.544, 17.221], [5.642, 1.064, 13.05], [0.734, 4.045, 14.735], [2.745, 10.266, 18.338], [1.361, 5.825, 19.661], [7.668, 3.663, 16.147], [2.138, 1.438, 18.85], [8.572, 2.53, 21.025], [2.52, 6.216, 17.013], [5.986, 6.294, 14.138], [7.036, 0.619, 15.374], [8.36, 6.917, 13.42]]}, "run_times": ["melt and quench of 2 cells with the learned potential PET-MAD, 64 runs (173 atoms): 3,303 to 6,552 s each on 4 vCPUs (AMD EPYC).", "r²SCAN relaxation, 128 runs (173 atoms): 122 to 1,024 s each on 16 vCPUs (AMD EPYC, Intel Xeon).", "HSE06 single point, 3 runs (173 atoms): 577 to 1,211 s each on 16 vCPUs (AMD EPYC, Intel Xeon)."]}